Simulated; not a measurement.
{"formula": "La5RuTe2", "space_group": "Pbam", "property": "electric field gradients and quadrupole couplings", "method": {"name": "r²SCAN+rVV10", "program": "dft", "known_error": "In our tests on 74 crystals, 83 quadrupole couplings of various elements lay typically 10% from the measured ones, and within 25% four times in five, though small ones can be far off."}, "notes": ["The gradients are for atoms at rest. Vzz is the tensor's principal value of largest size. A coupling is the size of eQVzz/h, for the isotope's tabulated quadrupole moment Q (Stone, IAEA, INDC(NDS)-0833, 2021). A site's number counts its element's sites in the structure's order.", "Spin–orbit coupling is left out, which can move the gradients at and beside Te. In our tests it moved some heavy elements' by next to nothing, and Bi's in Bi₂Se₃ by over half."], "caution": "Some of these results are doubtful; see the notes after them.", "values": {"sites": {"La1": {"Vzz_1e21_V_per_m2": 10.4, "asymmetry": 0.85, "Vzz_axis": "at 89° to its shortest bond (to Te)", "isotope": "139La", "quadrupole_coupling_size_MHz": 52.0, "highest_NQR_line_MHz": 10.3}, "La2": {"Vzz_1e21_V_per_m2": 6.75, "asymmetry": 0.2, "Vzz_axis": "at 19° to its shortest bond (to Ru)", "isotope": "139La", "quadrupole_coupling_size_MHz": 33.6, "highest_NQR_line_MHz": 7.18}, "La3": {"Vzz_1e21_V_per_m2": 6.07, "asymmetry": 0.01, "Vzz_axis": "at 67° to its shortest bond (to Ru)", "isotope": "139La", "quadrupole_coupling_size_MHz": 30.2, "highest_NQR_line_MHz": 6.48}, "Ru": {"Vzz_1e21_V_per_m2": 15.8, "asymmetry": 0.14, "isotope": "101Ru", "quadrupole_coupling_size_MHz": 176, "highest_NQR_line_MHz": 52.5}, "Te": {"Vzz_1e21_V_per_m2": 1.7, "asymmetry": 0.28}}}, "structure": {"cell": {"a": 8.271, "b": 12.759, "c": 4.646}, "sites": [["La", "2a", 0, 0, 0], ["La", "4g", 0.1214, 0.307, 0], ["La", "4h", 0.2014, 0.559, 0.5], ["Ru", "2c", 0, 0.5, 0], ["Te", "4h", 0.0895, 0.8232, 0.5]], "relaxed_in": "r²SCAN+rVV10", "starting_structure": "a guess, made by putting other elements into another crystal's structure, and relaxing or resizing it with learned potentials"}, "ground_state": {"method": "r²SCAN+rVV10", "program": "dft", "energy_above_hull_meV_per_atom": 0, "magnetic_order": "none"}, "notes_on_the_results": {"notes": ["At Ru and Te, a coarser mesh of k-points may change the gradient by up to a quarter, or by 0.04 × 10²¹ V/m² where it is small.", "Where the asymmetry is near 1, Vzz's sign and axis say little."]}, "run_times": {"this_property": ["r²SCAN+rVV10 single point with electric field gradients, 2 runs (16 atoms): 20 s (180 k-points) and 29 s (384 k-points) on 16 vCPUs (AMD EPYC)."]}}